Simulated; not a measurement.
{"conductor": "RhAl (CsCl type)", "space_group": "Pm-3m (221)", "shape": "a free-standing (100) film with both faces ending in Al", "atoms_in_the_bare_cut's_repeat": "Al11Rh10", "nominal_thickness_nm_at_r²SCAN's_lattice": 3.13, "series": ["The (100) films of RhAl (CsCl type) with both faces ending in Al", "Conductors' bare films of about 3 nm in thickness"], "about": "The ballistic conductance counts the channels that are open along the current, with the atoms at rest. It's the most that this perfect periodic structure could pass, with ideal contacts, and isn't a resistivity: a real line conducts far less once it's longer than a mean free path, and roughness can scatter its surface's states most.", "method": "Plane-wave PAW DFT in VASP, in r²SCAN, PBEsol and RPBE, at 450 eV, with the datasets Al and Rh_pv, about 15 Å of vacuum and no dipole correction. The structure is r²SCAN's, and in PBEsol and RPBE it's scaled evenly to that method's own bulk volume, without being relaxed again. The self-consistent run, which gives the work function, has a Gaussian smearing of 0.06 eV, and k-points that span 60 Å or more. In its fixed potential we took the bands and their slopes at 424 k-points in r²SCAN, on a mesh that is 2 times as fine near the Fermi level. Our own script then continued each level linearly across its cell of that mesh, found the chemical potential at 300 K, and averaged the number of open channels over the electrons' energies. The bulk's values are calculated likewise, along the same direction. The nominal thickness is that of a layer that holds the conductor's atoms at the bulk's mean volume for an atom. The excess energy is at 0 K, over as much of the bulk crystal as its atoms make, with the rest as Al metal. That is a lower bound, as the conductor may form a richer compound before it can stand beside that element. 1 fΩ m² is 10⁻¹⁵ Ω m², and one quantum is 77.5 µS.", "structure_found_by": "It's a flat cut through the crystal. It keeps r²SCAN's bulk lattice along its plane, in the shortest repeat. PBEsol relaxed all its atoms, both as cut and from a shaken start with no symmetry. The shaken one ended no lower, to within 7 meV, so r²SCAN then relaxed the other. Longer repeats and other packings weren't searched, so it needn't be the lowest form, and a real film might reconstruct or break up. r²SCAN's relaxation has 0.1 eV of smearing, and k-points that span 40 Å or more. With those it also tried a start with parallel moments and one with mixed signs. The cell is 0.078 eV lower with moments, so it was relaxed again with them, and the other methods start from those. Each method's final run also started from larger moments, whose state is taken, with no further relaxation, if it's over 3 meV lower. Another magnetic order may be lower still.", "tests": "Our sums gave free electrons' exact conductance within 1% in one, two and three dimensions, but they can miscount at a node or a small gap, usually upwards, unless the mesh there is very fine. Several metals' bulk conductances are within about 1% of those that a second code, our DFT code, gave by another method, and CoSi's and CuAl2's within 3%. A finer mesh moved most tested bulks' by at most about 1%. In seven films, of Cu, Ru, Mo, NiAl, MoP, CoSi and NbAs, a cutoff of 600 eV, 5 Å more vacuum, denser k-points or a finer mesh for the bands moved r²SCAN's conductance by at most 1.1%, its excess energy by 0.4% and its work function by 0.03 eV (0.7%). ", "lab_check": "The conductance hasn't been checked against measurements. The work functions missed our check, on 24 clean faces of ten elements, in films of 1.5 nm or more, against Derry, Kern and Worth's recommended values (as arXiv:1902.07811 quotes them). On average r²SCAN's were 0.28 eV (5.9%) off, PBEsol's 0.20 eV (4.2%) and RPBE's 0.41 eV (8.7%), mostly too low, where our mark was 5%. Their changes between faces were 38 to 43% off, against a mark of 35%, though about 89% had the right sign.", "doubts": ["Some of these results are doubtful; see the notes after them."], "results": {"r²SCAN": {"ballistic_conductance_along": {"[010]": {"in_quanta_of_2e2_over_h_per_nm_of_width": 20.7, "per_area_of_the_cross_section_per_fOhm_m2": 0.512, "the_bulk's_per_fOhm_m2": 0.469, "over_the_bulk's": 1.09, "quanta_with_the_chemical_potential_shifted_by_eV": {"-0.2": 17.7, "-0.1": 19.3, "+0.1": 22.3, "+0.2": 24.6}, "percent_in_the_up_spin": 50, "conductivity_over_the_bulk's_if_all_states_had_one_lifetime": 0.934}, "[011]": {"in_quanta_of_2e2_over_h_per_nm_of_width": 18.7, "per_area_of_the_cross_section_per_fOhm_m2": 0.463, "the_bulk's_per_fOhm_m2": 0.412, "over_the_bulk's": 1.13, "quanta_with_the_chemical_potential_shifted_by_eV": {"-0.2": 16.1, "-0.1": 17.5, "+0.1": 20.1, "+0.2": 22.2}, "percent_in_the_up_spin": 50, "conductivity_over_the_bulk's_if_all_states_had_one_lifetime": 0.934}}, "density_of_states_at_the_chemical_potential_per_eV_and_atom_of_the_conductor": 0.281, "the_bulk's_density_of_states": 0.217, "work_function_eV": 4.04, "excess_energy_eV_per_atom": 0.088, "excess_energy_per_nominal_surface_J_m2": 1.68, "moments_in_the_atoms'_spheres_muB": {"least": -0.27, "most": 0.27, "sum": 0.0}}, "PBEsol": {"lengths_scaled_by": 0.9982, "ballistic_conductance_along": {"[010]": {"in_quanta_of_2e2_over_h_per_nm_of_width": 22.7, "per_area_of_the_cross_section_per_fOhm_m2": 0.563, "the_bulk's_per_fOhm_m2": 0.482, "over_the_bulk's": 1.17, "quanta_with_the_chemical_potential_shifted_by_eV": {"-0.2": 18.0, "-0.1": 20.6, "+0.1": 24.6, "+0.2": 27.5}, "percent_in_the_up_spin": 50, "conductivity_over_the_bulk's_if_all_states_had_one_lifetime": 0.877}, "[011]": {"in_quanta_of_2e2_over_h_per_nm_of_width": 20.1, "per_area_of_the_cross_section_per_fOhm_m2": 0.498, "the_bulk's_per_fOhm_m2": 0.423, "over_the_bulk's": 1.18, "quanta_with_the_chemical_potential_shifted_by_eV": {"-0.2": 15.6, "-0.1": 18.0, "+0.1": 22.3, "+0.2": 25.7}, "percent_in_the_up_spin": 50, "conductivity_over_the_bulk's_if_all_states_had_one_lifetime": 0.877}}, "density_of_states_at_the_chemical_potential_per_eV_and_atom_of_the_conductor": 0.435, "the_bulk's_density_of_states": 0.233, "work_function_eV": 4.1, "excess_energy_eV_per_atom": 0.093, "excess_energy_per_nominal_surface_J_m2": 1.77, "moments_in_the_atoms'_spheres_muB": {"least": -0.12, "most": 0.12, "sum": 0.0}}, "RPBE": {"lengths_scaled_by": 1.0138, "ballistic_conductance_along": {"[010]": {"in_quanta_of_2e2_over_h_per_nm_of_width": 22.3, "per_area_of_the_cross_section_per_fOhm_m2": 0.545, "the_bulk's_per_fOhm_m2": 0.479, "over_the_bulk's": 1.14, "quanta_with_the_chemical_potential_shifted_by_eV": {"-0.2": 18.7, "-0.1": 20.1, "+0.1": 24.8, "+0.2": 27.9}, "percent_in_the_up_spin": 50, "conductivity_over_the_bulk's_if_all_states_had_one_lifetime": 0.921}, "[011]": {"in_quanta_of_2e2_over_h_per_nm_of_width": 19.9, "per_area_of_the_cross_section_per_fOhm_m2": 0.488, "the_bulk's_per_fOhm_m2": 0.42, "over_the_bulk's": 1.16, "quanta_with_the_chemical_potential_shifted_by_eV": {"-0.2": 16.2, "-0.1": 17.8, "+0.1": 22.3, "+0.2": 26.2}, "percent_in_the_up_spin": 50, "conductivity_over_the_bulk's_if_all_states_had_one_lifetime": 0.921}}, "density_of_states_at_the_chemical_potential_per_eV_and_atom_of_the_conductor": 0.402, "the_bulk's_density_of_states": 0.254, "work_function_eV": 3.89, "excess_energy_eV_per_atom": 0.081, "excess_energy_per_nominal_surface_J_m2": 1.5, "moments_in_the_atoms'_spheres_muB": {"least": -0.21, "most": 0.21, "sum": 0.0}}, "PBEsol+SOC": {"no_result": "It's magnetic in PBEsol, and we added spin–orbit coupling only where there are no moments."}}, "agreement_on_the_conductance_per_area": {"[010]": {"range_across_methods_as_percent_of_their_mean": 9, "it_is": "above the bulk's in every method"}, "[011]": {"range_across_methods_as_percent_of_their_mean": 7, "it_is": "above the bulk's in every method"}}, "inside_the_film": {"about": "In r²SCAN. The shares of the conductance along [010] weigh each state by its projections on the atoms' spheres, which favour d orbitals.", "layers": 21, "spacings_of_the_top_layers_in_the_bulk_and_here_A": [[1.489, 1.422], [1.489, 1.545], [1.489, 1.502]], "percent_of_the_conductance_by_layer_from_the_top": [["Al", 2.8], ["Rh", 13.5], ["Al", 0.7], ["Rh", 7.9], ["Al", 0.6], ["Rh", 7.8], ["Al", 0.6], ["Rh", 7.5], ["Al", 0.7], ["Rh", 7.5], ["Al", 0.6], ["Rh", 7.5], ["Al", 0.7], ["Rh", 7.5], ["Al", 0.6], ["Rh", 7.8], ["Al", 0.6], ["Rh", 7.9], ["Al", 0.7], ["Rh", 13.5], ["Al", 2.8]], "surface_states": {"about": "States with over three quarters of their weight within 5 Å of the outermost atoms. We haven't tested which of them are topological.", "percent_of_the_conductance": 7, "percent_of_the_atoms_that_lie_there": 38}}, "structure_in_r²SCAN": {"repeat_A": [[2.9774, 0.0, 0.0], [0.0, 2.9774, 0.0]], "currents'_directions": {"[010]": [1.0, 0.0, 0.0], "[011]": [0.707, 0.707, 0.0]}, "atoms_A": [["Al", 1.489, 1.489, 7.476], ["Rh", 2.977, 2.977, 8.897], ["Al", 1.489, 1.489, 10.443], ["Rh", 2.977, 2.977, 11.945], ["Al", 1.489, 1.489, 13.436], ["Rh", 2.977, 2.977, 14.939], ["Al", 1.489, 1.489, 16.426], ["Rh", 2.977, 2.977, 17.924], ["Al", 1.489, 1.489, 19.414], ["Rh", 2.977, 2.977, 20.908], ["Al", 1.489, 1.489, 22.4], ["Rh", 2.977, 2.977, 23.892], ["Al", 1.489, 1.489, 25.386], ["Rh", 2.977, 2.977, 26.876], ["Al", 1.489, 1.489, 28.374], ["Rh", 2.977, 2.977, 29.861], ["Al", 1.489, 1.489, 31.364], ["Rh", 2.977, 2.977, 32.855], ["Al", 1.489, 1.489, 34.357], ["Rh", 2.977, 2.977, 35.903], ["Al", 1.489, 1.489, 37.324]], "their_moments_muB": [0.08, 0.26, 0.0, 0.08, 0.0, 0.02, 0.0, 0.0, 0.0, 0.0, 0.0, 0.0, 0.0, 0.0, 0.0, -0.02, 0.0, -0.08, 0.0, -0.26, -0.08]}, "notes_on_the_results": {"doubts": ["It has moments in r²SCAN, unlike the bulk in these runs. r²SCAN tends to overestimate a metal's moments, so they may be too large or spurious."]}, "run_times": ["r²SCAN relaxation of a bulk crystal, in VASP, 4 runs (1 to 2 atoms): 12 to 41 s each on 16 vCPUs (AMD EPYC, Intel Xeon).", "r²SCAN bands of a bulk crystal, in VASP (2 atoms): 330 s on 16 vCPUs (AMD EPYC).", "PBEsol relaxation of a bulk crystal, in VASP, 4 runs (1 to 2 atoms): 6 to 13 s each on 16 vCPUs (AMD EPYC).", "PBEsol bands of a bulk crystal, in VASP (2 atoms): 99 s on 16 vCPUs (AMD EPYC).", "RPBE relaxation of a bulk crystal, in VASP, 4 runs (1 to 2 atoms): 6 to 17 s each on 16 vCPUs (AMD EPYC, Intel Xeon).", "RPBE bands of a bulk crystal, in VASP (2 atoms): 109 s on 16 vCPUs (AMD EPYC).", "PBEsol bands with spin–orbit coupling of a bulk crystal, in VASP (2 atoms): 433 s on 16 vCPUs (AMD EPYC).", "PBEsol relaxation of a film, in VASP, 2 runs (21 atoms): 360 to 2,697 s each on 16 vCPUs (AMD EPYC, Intel Xeon).", "r²SCAN relaxation of a film, in VASP, 2 runs (21 atoms): 2,606 to 2,998 s each on 16 vCPUs (AMD EPYC, Intel Xeon).", "r²SCAN single point of a film, in VASP, 3 runs (21 atoms): 1,277 to 2,636 s each on 16 vCPUs (AMD EPYC, Intel Xeon).", "r²SCAN bands of a film, in VASP (21 atoms): 28,884 s on 16 vCPUs (AMD EPYC).", "r²SCAN single point of a bulk crystal, in VASP, 2 runs (1 to 2 atoms): 20 to 76 s each on 16 vCPUs (AMD EPYC).", "PBEsol bands of a film, in VASP (21 atoms): 2,922 s on 16 vCPUs (AMD EPYC).", "PBEsol single point of a film, in VASP (21 atoms): 1,052 s on 16 vCPUs (Intel Xeon).", "PBEsol single point of a bulk crystal, in VASP, 2 runs (1 to 2 atoms): 5 to 26 s each on 16 vCPUs (AMD EPYC).", "RPBE bands of a film, in VASP (21 atoms): 3,262 s on 16 vCPUs (AMD EPYC).", "RPBE single point of a film, in VASP (21 atoms): 1,610 s on 16 vCPUs (AMD EPYC).", "RPBE single point of a bulk crystal, in VASP, 2 runs (1 to 2 atoms): 26 to 37 s each on 16 vCPUs (AMD EPYC)."]}